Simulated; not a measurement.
{"formula": "TiNiSn", "space_group": "F-43m", "property": "sound speeds, the Debye temperature, and rough estimates of the thermal conductivity", "method": {"name": "Christoffel's equation for sound, starting from the crystal as relaxed in AM05", "program": "VASP 6.6.1", "run_in": "AM05", "by_quantity": ["Debye temperature, longitudinal speed of sound, transverse speed of sound: AM05, from the elastic constants"], "in_general": "The elastic constants, from strained cells in the ground state's own method, give the speeds and the Debye temperature. Cahill's model gives the conductivity of a glass, and Slack's formula a rough one for the crystal, with no scattering calculated and the anharmonicity guessed from Poisson's ratio. In our test on 51 measured crystals, with r²SCAN's elastic constants, Slack's was typically off by a factor of 2.6, either way. The ground state's own program gives the stresses. Our own scripts fit the elastic constants to them, and apply the published formulas."}, "values": {"longitudinal_sound_speed_of_a_polycrystal_in_km/s": 5.68, "shear_sound_speed_of_a_polycrystal_in_km/s": 3.18, "Debye_mean_of_the_sound_speeds_in_km/s": 3.54, "highest_sound_speed_in_any_direction_in_km/s": 5.77, "lowest_sound_speed_in_any_direction_in_km/s": 3.1, "acoustic_impedance_of_a_polycrystal_in_MRayl": 42.2, "Debye_temperature_from_the_elastic_constants_in_K": 412, "least_lattice_thermal_conductivity_at_300_K_by_Cahill's_model_in_W/(m_K)": 0.91, "lattice_thermal_conductivity_at_300_K_by_Slack's_formula_in_W/(m_K)": 26.3}, "structure": {"cell": {"a": 5.863}, "sites": [["Ti", "4a", 0, 0, 0], ["Ni", "4c", 0.25, 0.25, 0.25], ["Sn", "4b", 0.5, 0.5, 0.5]], "relaxed_in": "AM05", "starting_structure": "a calculated one from the Materials Project"}, "notes_on_the_results": {"notes": ["Sound, from the elastic constants by VASP's AM05: in a polycrystal 5.68 km/s lengthwise and 3.18 in shear, from a bulk modulus of 139 GPa, a shear modulus of 75.2 GPa and a density of 7.42 g/cm³. Its acoustic impedance is 42.2 MRayl.", "The three waves' speeds in km/s are 5.77, 3.10 and 3.10 along a. Over all directions they range from 3.10 to 5.77.", "Debye temperature: 412 K, from a mean speed of 3.54 km/s, which is over the single crystal's directions and weights the slowest waves most.", "Cahill's model gives 0.91 W/(m K) at 300 K for the conductivity that its lattice would have as a glass, which is roughly the least that it could have.", "Slack's formula gives 26 W/(m K) at 300 K, for 3 atoms in the primitive cell and a Grüneisen parameter of 1.61, which is only guessed from Poisson's ratio, 0.27. No scattering of phonons was calculated."]}, "run_times": {"this_calculation": ["The learned potential PET-OMat, finite-difference Hessian to precondition DFT's relaxation, 2 runs (3 atoms): 11 s each on 4 vCPUs (AMD EPYC).", "VASP, AM05 relaxation in a fixed cell for the elastic constants, 2 runs (3 atoms, 18×18×18 k-mesh, 3 steps): 4.9 to 8.7 min each on 16 vCPUs.", "Together these used 3.6 vCPU-hours."]}}